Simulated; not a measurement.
{"formula": "ScAgIn", "space_group": "P-62m", "property": "electric field gradients and quadrupole couplings", "method": {"name": "r²SCAN", "program": "dft", "known_error": "In our tests on 74 crystals, 83 quadrupole couplings of various elements lay typically 10% from the measured ones, and within 25% four times in five, though small ones can be far off."}, "notes": ["The gradients are for atoms at rest. Vzz is the tensor's principal value of largest size. A coupling is the size of eQVzz/h, for the isotope's tabulated quadrupole moment Q (Stone, IAEA, INDC(NDS)-0833, 2021). A site's number counts its element's sites in the structure's order.", "Spin–orbit coupling is left out, which can move the gradients at and beside In. In our tests it moved some heavy elements' by next to nothing, and Bi's in Bi₂Se₃ by over half."], "caution": "Some of these results are doubtful; see the notes after them.", "values": {"sites": {"Sc": {"Vzz_1e21_V_per_m2": 0.73, "asymmetry": 0.11, "isotope": "45Sc", "quadrupole_coupling_size_MHz": 3.86, "highest_NQR_line_MHz": 0.826}, "Ag1": {"Vzz_1e21_V_per_m2": 6.75, "asymmetry": 0.0}, "Ag2": {"Vzz_1e21_V_per_m2": 4.4, "asymmetry": 0.0}, "In": {"Vzz_1e21_V_per_m2": 7.65, "asymmetry": 0.97, "Vzz_axis": "along c", "isotope": "115In", "quadrupole_coupling_size_MHz": 143, "highest_NQR_line_MHz": 21.9}}}, "structure": {"cell": {"a": 7.781, "c": 3.535}, "sites": [["Sc", "3f", 0.3891, 0, 0], ["Ag", "1a", 0, 0, 0], ["Ag", "2d", "1/3", "2/3", 0.5], ["In", "3g", 0.7204, 0, 0.5]], "relaxed_in": "r²SCAN", "starting_structure": "a calculated one from the Open Quantum Materials Database"}, "ground_state": {"method": "r²SCAN", "program": "dft", "energy_above_hull_meV_per_atom": 9, "magnetic_order": "none"}, "notes_on_the_results": {"notes": ["By Löwdin's projections, In's p orbital along the axis of Vzz holds 0.82 electrons, and the two across it 0.98 each on average. These counts move charge from anions to cations, so they compare only between sites with like neighbours, and to about 0.03 electron. In our tests an imbalance of under 0.2 electron followed the gradient poorly.", "At Sc, Ag1 and Ag2, a coarser mesh of k-points may change the gradient by up to a quarter, or by 0.04 × 10²¹ V/m² where it is small.", "Where the asymmetry is near 1, Vzz's sign and axis say little."]}, "run_times": {"this_property": ["r²SCAN single point with electric field gradients (9 atoms, 2,783 k-points): 23 s on 16 vCPUs (AMD EPYC).", "r²SCAN single point with electric field gradients (9 atoms, 1,152 k-points): 37 s on 4 vCPUs (AMD EPYC).", "r²SCAN single point (9 atoms, 735 k-points): 36 s on 4 vCPUs (AMD EPYC).", "Together these used 11 vCPU-minutes."]}}